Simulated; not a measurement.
{"formula": "SrCaCoF6", "space_group": "P-31c", "property": "band gap and magnetic moments under pressure", "method": {"name": "r²SCAN+U (U = 2.3 eV on Co), from cells of slightly less and more volume with the shape and atoms relaxed, at 0 K", "program": "dft", "known_error": "In our tests of r²SCAN on nine mostly stiff crystals without moments, the gap's dE/d ln V was on average 1.0 eV from the measured one and its dE/dP 7 meV per GPa, though a soft crystal's error per GPa can be many times that, and those tests say nothing of a magnet's slopes."}, "notes": ["The remaining notes are on the crystal's structure and ground state.", "In our tests on five chlorides and bromides, the gap in r²SCAN with a U was up to 1.5 eV too narrow. We have tested no fluoride, whose gap may be several eV too narrow.", "r²SCAN+U can choose the wrong magnetic order, or give one to a crystal that really has none."], "caution": "Some of these results are doubtful; see the notes after them.", "values": {"gap_slope_with_pressure_meV_per_GPa": -9.0, "gap_slope_with_log_volume_eV": 0.55, "least_direct_gap_slope_with_log_volume_eV": 0.47, "log_moment_slope_with_log_volume": 0.0, "hydrostatic_bulk_modulus_GPa": 61.8}, "structure": {"cell": {"a": 5.64, "c": 10.157}, "sites": [["Sr", "2b", 0, 0, 0], ["Ca", "2c", "1/3", "2/3", 0.25], ["Co", "2d", "2/3", "1/3", 0.25], ["F", "12i", 0.0261, 0.3641, 0.6397]], "relaxed_in": "r²SCAN+U (U = 2.3 eV on Co)", "starting_structure": "a calculated one from the Alexandria database"}, "ground_state": {"method": "r²SCAN+U", "program": "dft", "energy_above_hull_meV_per_atom": 75, "band_gap_eV": 4.11, "magnetic_order": "ferromagnetic", "kind_of_order_is_decided_in_this_method": false}, "notes_on_the_results": {"notes": ["With 2% less and more volume (steps of 0.02 in ln V), and the shape and atoms relaxed, in the same magnetic order, the pressure changes by +1.26 and −1.21 GPa, which is a bulk modulus of 61.8 GPa. Each 1% of volume changes a by 0.12% and c by 0.75%.", "The r²SCAN+U gap changes by −12 meV when squeezed and by +10 meV when stretched, so dE/d ln V is 0.55 eV and dE/dP is −9.0 meV per GPa.", "The least direct gap changes by −10 meV when squeezed and by +9 meV when stretched, so its dE/d ln V is 0.47 eV and its dE/dP is −7.7 meV per GPa.", "The integral of the spin density's size, which is 0.34 μB per atom, changes by +0.01% when squeezed and by −0.01% when stretched, so d ln m/d ln V is 0.00. The net moment doesn't change.", "A slope of under 1 eV in the volume is within the method's error, so even its sign is unsure.", "The remaining notes are on the crystal's structure and ground state.", "The magnetic order is undecided, since the lowest states are too close to rank with confidence."]}, "run_times": {"this_property": ["r²SCAN+U relaxation in a fixed cell, 7 runs (18 atoms, 196 k-points, spin-polarised): from 12 s (1 step) to 29 s (3 steps) on 16 vCPUs (AMD EPYC), summing to 2.5 min.", "r²SCAN+U single point with band energies, 3 runs (18 atoms, 196 k-points, spin-polarised): from 14 s to 18 s (both of those: bands at 31 k-points) on 16 vCPUs (AMD EPYC), summing to 48 s.", "Together these used 53 vCPU-minutes."]}}